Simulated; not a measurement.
{"formula": "Ag2Al2SnS6", "space_group": "C2/m", "property": "spin–orbit splittings at the band edges", "method": {"name": "r²SCAN with spin–orbit coupling", "program": "dft", "known_error": "In our tests on 11 semiconductors with no atom heavier than tellurium, r²SCAN's split-off energies were typically 5% under the measured ones (in Carrier and Wei, arXiv:cond-mat/0403409), while its gaps are usually too narrow, and its spin splittings have had only one test against measurement (Sakano et al., arXiv:1205.3005)."}, "notes": ["The bands, and so the gap, were made self-consistent with spin–orbit coupling, with no atom moved.", "The crystal has an inversion, which with time reversal keeps every level twofold, so no band's spins are split.", "Coordinates of k are in the reciprocal axes of the conventional cell.", "The remaining notes are on the crystal's structure and ground state.", "r²SCAN puts Cu's and Ag's filled d levels too high, so such a compound's gap is typically 0.6 to 1.1 eV too narrow, and can close."], "structure": {"cell": {"a": 6.224, "b": 10.714, "c": 7.359, "beta": 98.78}, "sites": [["Ag", "4g", 0, 0.1765, 0], ["Al", "4h", 0, 0.3422, 0.5], ["Sn", "2c", 0, 0, 0.5], ["S", "4i", 0.3753, 0, 0.6885], ["S", "8j", 0.1399, 0.1767, 0.3166]], "relaxed_in": "r²SCAN", "starting_structure": "a calculated one from the Alexandria database"}, "values": {"r²SCAN_gap_without_the_coupling_eV": 1.9, "r²SCAN_gap_with_the_coupling_eV": 1.9, "valence_top_at": "near k = (0.31, 0, 0.19)", "conduction_bottom_at": "zone-boundary point k = (0, 1, 0.5)", "valence_spin_splitting_meV": 0, "valence_spin_splitting_coefficient_α_eV_Å": 0, "conduction_spin_splitting_meV": 0, "conduction_spin_splitting_coefficient_α_eV_Å": 0}, "ground_state": {"method": "r²SCAN", "program": "dft", "energy_above_hull_meV_per_atom": 69, "magnetic_order": "none"}, "notes_on_the_results": {"notes": ["Without the coupling, neither edge is a threefold level that lies clear of the other bands, so no split-off energy is given."]}, "run_times": {"this_property": ["r²SCAN+SOC single point with band energies (11 atoms, 45 k-points, with a search for the band edges over many further k-points): 18 s on 16 vCPUs (AMD EPYC)."]}}